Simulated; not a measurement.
{"formula": "CsB3O5", "space_group": "P2_12_12_1", "property": "the band gap in LAK, TASK, mTASK or HLE17, semilocal stand-ins for a hybrid", "method": {"name": "a meta-GGA made for gaps, starting from the crystal as relaxed in r²SCAN", "program": "VASP 6.6.1", "settings": {"functional": "TASK"}, "run_in": "TASK", "in_general": "Each meta-GGA is self-consistent on the ground state's structure and magnetic order, without spin–orbit coupling. Against measured gaps, our mean signed errors for s–p semiconductors and for insulators over 4.5 eV were: TASK +0.1 and −0.5 eV, mTASK +0.4 and +0.5, LAK −0.2 and −2.4, HLE17 −0.3 and −1.7, and r²SCAN −0.6 and −2.5. All were low for oxides with empty d shells, and TASK averaged −0.7 in oxides and fluorides. VASP gives the levels, and our own scripts find the band edges. Any check in GPAW calls Libxc through a wrapper of our own for LAK and HLE17, and makes some of its PAW files afresh."}, "structure": {"cell": {"a": 6.047, "b": 8.48, "c": 9.599}, "sites": [["Cs", "4a", 0.0072, 0.2359, 0.1326], ["B", "4a", 0.0306, 0.9255, 0.8038], ["B", "4a", 0.071, 0.1472, 0.6445], ["B", "4a", 0.2364, 0.6275, 0.033], ["O", "4a", 0.0447, 0.7697, 0.7745], ["O", "4a", 0.0891, 0.5619, 0.944], ["O", "4a", 0.1277, 0.4804, 0.6026], ["O", "4a", 0.1682, 0.03, 0.7387], ["O", "4a", 0.2502, 0.2159, 0.5608]], "relaxed_in": "r²SCAN", "starting_structure": "a measured one from the Crystallography Open Database"}, "values": {"band_gap_in_TASK_in_eV": 8.6, "excess_of_the_least_direct_gap_over_the_band_gap_in_TASK_in_eV": 0.01}, "notes_on_the_results": {"notes": ["Band gap in TASK, by VASP, on the structure that r²SCAN gave: 8.60 eV, indirect, from a point near k = (0, 0.15, 0) to Γ. At their nearest, the two edges' k-points lie 0.11 Å⁻¹ apart. The least direct gap is 8.61 eV, at Γ. Here k is in the reciprocal axes of the conventional cell.", "Band gap in r²SCAN itself, by our DFT code in the ground state: 6.13 eV, indirect, from a point near k = (0, 0.23, 0) to Γ."]}, "run_times": {"this_calculation": ["VASP, TASK ground state and band-edge search (36 atoms, 24 k-points): 8.3 min on 16 vCPUs (AMD EPYC)."]}}